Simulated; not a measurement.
{"formula": "LiAg2Cl6", "space_group": "P2_1/c", "property": "plasma frequency and Fermi velocity", "method": {"name": "r²SCAN+rVV10", "program": "The DFT code and BoltzTraP2 26.3.1", "known_error": "In our tests on 28 metals, its plasma frequencies missed the measured ones by 13% in the median and were mostly too high, most of all in the magnets Fe and FeSn, at 1.7 and 2.6 times the measured."}, "notes": ["BoltzTraP2 interpolated the bands from 402 irreducible k-points. The sums over the Fermi surface are at 300 K, without spin–orbit coupling. The plasma frequency is Drude's, unscreened. All electrons are taken to have one mean free path λ, which isn't calculated. Correlations that make electrons heavier are left out."], "caution": "The crystal's structure or ground state is in some doubt; see the notes after the results.", "values": {"plasma_frequency_eV": 1.44, "rms_fermi_velocity_1e5_m_per_s": 1.9, "resistivity_times_mean_free_path_1e-16_ohm_m2": 49.4, "lowest_plasma_frequency_eV": 0.66, "highest_plasma_frequency_eV": 1.86, "resistivity_times_mean_free_path_along_best_axis_1e-16_ohm_m2": 32.9, "resistivity_times_mean_free_path_along_worst_axis_1e-16_ohm_m2": 175}, "structure": {"cell": {"a": 6.162, "b": 5.638, "c": 12.426, "beta": 111.3}, "sites": [["Li", "2a", 0, 0, 0], ["Ag", "4e", 0.3327, 0.0239, 0.8299], ["Cl", "4e", 0.039, 0.7314, 0.3456], ["Cl", "4e", 0.3031, 0.2441, 0.9875], ["Cl", "4e", 0.3617, 0.7044, 0.17]], "relaxed_in": "r²SCAN+rVV10", "starting_structure": "a calculated one from the Alexandria database"}, "ground_state": {"method": "r²SCAN+rVV10", "program": "dft", "energy_above_hull_meV_per_atom": 46, "magnetic_order": "none"}, "notes_on_the_results": {"notes": ["The plasma frequency is 1.86 eV along b, 1.54 at 10° from a and 0.66 at 10° from the normal to the ab plane, with a root mean square of 1.44. On their own k-mesh, these sums have 0.50 states per eV and atom at the Fermi level.", "The resistivity times λ is 32.9 × 10⁻¹⁶ Ω m² along b, 40.6 at 9° from a and 175 at 9° from the normal to the ab plane, with a harmonic mean of 49.4.", "The remaining notes are on the crystal's structure and ground state.", "The crystal's strongest bonds, judged by their lengths, formed layers before its relaxation, and now form a three-dimensional network.", "By the formula's charges, there are holes on its Ag or its anions, which r²SCAN+rVV10 may spread too far. So the real crystal may have moments or a gap, as most other salts with such holes do in our calculations."]}, "run_times": {"this_property": ["r²SCAN+rVV10 single point with band energies, 5 runs (18 atoms, 120 k-points): from 19 s (bands at 57 k-points) to 36 s (bands at 320 k-points) on 16 vCPUs (Intel Xeon), summing to 2.4 min.", "BoltzTraP2, band interpolation and Boltzmann transport, 3 runs (18 atoms, 4 bands): from 3 s (57 irreducible k-points) to 4 s (402 irreducible k-points) on 4 vCPUs (AMD EPYC), summing to 10 s.", "Together these used 39 vCPU-minutes."]}}